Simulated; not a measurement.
{"formula": "K2AuP", "space_group": "Cmcm", "property": "refractive index and optical absorption", "method": {"name": "r²SCAN+rVV10 by independent particles, moved to HSE06's gap, without excitons, local fields, phonons or spin–orbit coupling", "program": "dft", "known_error": "In our tests on 54 crystals with direct gaps over 1.2 eV, it missed the refractive index measured below the gap by 3% on average, while Abbe numbers were about a quarter too high, and absorption near the edge was often only half the measured."}, "notes": ["If p, d or f levels of Au form a band edge, spin–orbit coupling mixes them, which can brighten a weak or forbidden transition, though not one that parity forbids, and can shrink the spread between polarisations.", "The onsets share the error of HSE06's gap. In our tests on 150 semiconductors to which it gave 1 to 4 eV, HSE06 missed the measured gap by 0.3 eV on average, and was up to about 1 eV too narrow in ionic ones.", "The remaining notes are on the crystal's structure and ground state.", "The gap in r²SCAN+rVV10 is typically 20 to 30% too narrow, by our tests."], "caution": "Some of these results are doubtful; see the notes after them.", "structure": {"cell": {"a": 9.68, "b": 7.396, "c": 6.086}, "sites": [["K", "8g", 0.1716, 0.3541, 0.25], ["Au", "4a", 0, 0, 0], ["P", "4c", 0, 0.7485, 0.25]], "relaxed_in": "r²SCAN+rVV10", "starting_structure": "a measured one from the Crystallography Open Database"}, "values": {"refractive_index_at_long_wavelengths": 2.61, "electronic_permittivity": 6.83, "refractive_index_at_589_nm": 3.29, "refractive_index_at_589_nm_by_polarisation": {"along a": 2.6, "along b": 3.34, "along c": 3.81}, "birefringence_at_long_wavelengths": 0.641, "birefringence_at_589_nm": 1.217, "abbe_number": null, "onset_of_direct_absorption_at_1_per_μm_eV": 2.04, "onset_above_band_gap_eV": 0.56, "onset_of_direct_absorption_at_10_per_μm_eV": 2.34, "direct_absorption_at_589_nm_per_μm": 1.6, "efficiency_of_an_ideal_solar_cell_0.5_μm_thick_by_direct_absorption_percent": 20.5}, "ground_state": {"method": "r²SCAN+rVV10", "program": "dft", "energy_above_hull_meV_per_atom": 0, "magnetic_order": "none"}, "notes_on_the_results": {"notes": ["Every transition is moved up by 0.38 eV, which makes the least direct gap 1.49 eV, as in HSE06. That is also its band gap, to within 0.02 eV.", "The transition across r²SCAN+rVV10's least direct gap, at Γ, is weak: its Kane energy 2|p|²/m is 0.29 eV, as a mean over polarisations (0.88 along a, 0.00 along b and 0.00 along c). The first transition at that point whose mean Kane energy is 1 eV or more lies 0.70 eV higher.", "Direct absorption that is under 1 per μm, but can still matter in a thick piece, begins at the least direct gap of 1.49 eV.", "Some polarisation reaches 1 per μm at 1.55 eV, and at 2.23 eV all of them do, a spread of 0.68 eV. By axis, it is first reached at 1.55 eV along a, 2.23 eV along b and 2.13 eV along c. In between, the strongest absorption falls back to 1.3 per μm, at 1.98 eV.", "Up to 8 eV, the mean ε₂, smoothed, has peaks of 9.4 at 2.7 eV and 10 at 3.6 eV.", "Light of 589 nm lies above the direct gap, so the index there is the real part of a complex one, which we haven't tested and which can change fast with the wavelength. The mean index rises by 0.6454 from 656 to 486 nm, for an Abbe number of 3.6, which doesn't count, since the crystal absorbs at or near those wavelengths.", "Sunlight (AM1.5G) offers 29.4 mA/cm² above the band gap of 1.49 eV, of which a film 500 nm thick on a mirror, with no reflection at its front, absorbs 18.9. With only the radiative loss of a perfect absorber with that gap, a film's efficiency would be 20.5%.", "Spin–orbit coupling, which is left out, narrows the least direct gap by 0.09 eV, and may move the onsets by as much."]}, "run_times": {"this_property": ["HSE06 single point with band energies (8 atoms, 105 k-points, bands at 3 k-points): 24 s on 16 vCPUs (AMD EPYC).", "r²SCAN+rVV10 single point with independent-particle optics, 2 runs (8 atoms, 105 k-points): 13 s (1 k-point for the optics, 13 empty bands) and 70 s (40 empty bands) on 4 vCPUs (AMD EPYC).", "Together these used 12 vCPU-minutes."]}}